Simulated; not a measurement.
{"formula": "CuGaTe2", "space_group": "I-42d", "property": "relaxed structure and ground state", "method": {"name": "r²SCAN0", "program": "dft", "in_general": "The crystal is relaxed with density functional theory in a plane-wave PAW code, using r²SCAN0, a hybrid of r²SCAN with a quarter of exact exchange, with spin. DFT starts from a learned potential's guess (PET-MAD or PET-OMat) where that lies near the starting structure, and from the starting structure too where the guess goes far. A few collinear magnetic orders are tried wherever a moment survives, and the relaxation keeps the starting symmetry unless such an order lowers it. All this is at 0 K, for perfectly ordered crystals, without zero-point energy, spin–orbit coupling, a Hubbard U or long-range dispersion forces. Here r²SCAN relaxes each crystal first and searches its magnetic orders. r²SCAN0 then relaxes it again on a coarser k-mesh, and its energy is corrected to the usual mesh by the change that r²SCAN shows between the two. In HSE06, where we tested it, that leaves an error of about 2 meV per atom in an insulator, and up to 20 in a metal. Where both functionals give a crystal no moments and a gap of over 0.15 eV, and r²SCAN shows that the coarser mesh displaces its structure, that is corrected in the same way.", "caveats": ["Spin–orbit coupling, which is left out, may narrow this gap. In our tests on 257 tellurides, pooled over methods from PBE and r²SCAN to hybrids and G₀W₀, it took 0.2 eV off the gap in the median, and up to 0.6."]}, "structure": {"cell": {"a": 6.033, "c": 11.947}, "sites": [["Cu", "4a", 0, 0, 0], ["Ga", "4b", 0, 0, 0.5], ["Te", "8d", 0.2447, 0.25, 0.125]], "relaxed_in": "r²SCAN0", "starting_structure": "a calculated one from the Materials Project", "before_relaxation": {"space_group": "I-42d", "cell": {"a": 6.025, "c": 12.025}, "sites": [["Cu", "4a", 0, 0, 0], ["Ga", "4b", 0, 0, 0.5], ["Te", "8d", 0.2386, 0.25, 0.125]]}}, "values": {"volume_Å3_per_atom": 27.18, "density_g_per_cm3": 5.93, "formation_energy_eV_per_atom": -0.481, "band_gap_eV": 2.29, "least_direct_gap_eV": 2.29, "magnetic_order": "none"}, "measured": ["Measured at an unlisted temperature: a = 5.994 Å and c = 11.910 Å (Hahn et al., Zeitschrift für anorganische und allgemeine Chemie 271, 153, 1953; COD 1542204). The relaxed volume is 1.6% larger. Only the cell is compared, since that entry's coordinates are uncertain."], "notes_on_the_results": {"notes": ["Relaxed CuGaTe₂: space group I-42d, 8 atoms in the primitive cell, 27.18 Å³ per atom, 5.93 g/cm³", "Neighbours: Cu has 4 Te at 2.59 Å [CuTe₄ tetrahedron]. Ga has 4 Te at 2.62 Å [GaTe₄ tetrahedron]. Te has 2 Cu at 2.59 Å and 2 Ga at 2.62 Å.", "Formation energy: −0.481 eV per atom, from fcc Cu (space group Fm-3m), α-Ga (space group Cmce) and trigonal Te (space group P3_121).", "Magnetism: no moments. No lower state with moments came from a search in r²SCAN, or from a start with high spins in r²SCAN0.", "r²SCAN had relaxed the crystal to 27.33 Å³ per atom.", "Band gap (r²SCAN0): 2.29 eV, direct, at Γ. Spin–orbit coupling, which is left out, may narrow this gap. In our tests on 257 tellurides, pooled over methods from PBE and r²SCAN to hybrids and G₀W₀, it took 0.2 eV off the gap in the median, and up to 0.6. On this structure r²SCAN's gap is 0.82 eV, and direct."]}, "run_times": {"this_calculation": ["r²SCAN single point, 5 runs (8 atoms): from 8 s (75 k-points) to 14 s (6×6×6 k-mesh) on 4 vCPUs (AMD EPYC), summing to 51 s.", "r²SCAN relaxation (8 atoms, 5×5×5 k-mesh, 4 steps): 10 s on 4 vCPUs (AMD EPYC).", "r²SCAN0 single point, 3 runs (8 atoms, 75 k-points): from 19 s to 89 s (spin-polarised) on 16 vCPUs, summing to 2.7 min.", "r²SCAN0 single point, 2 runs (8 atoms, 75 k-points): 72 s and 2.6 min (spin-polarised) on 16 vCPUs (AMD EPYC).", "PBEsol+U single point (8 atoms, 16 k-points, spin-polarised): 5 s on 4 vCPUs (AMD EPYC).", "r²SCAN0 relaxation (8 atoms, 75 k-points, 5 steps): 46 s on 16 vCPUs (AMD EPYC).", "r²SCAN single point with band energies, 2 runs (8 atoms, 5×5×5 k-mesh): 8 s (bands at 3 k-points) and 19 s (bands at 70 k-points) on 4 vCPUs (AMD EPYC).", "r²SCAN0 single point with band energies (8 atoms, 75 k-points, bands at 3 k-points): 49 s on 16 vCPUs (AMD EPYC).", "Together these used 2.3 vCPU-hours."]}}